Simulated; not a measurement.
{"step": "Al(acac)Cl2* → AlCl2* + acac*", "abbreviations": {"acac": "acetylacetonate, C5H7O2"}, "face": "η₂-CuAl(001)", "about": "Part of a network of reactions for the thermal atomic layer deposition of CuAl on itself. The slab was cut from the crystal at rev-vdW-DF2's lattice (a = 12.064, b = 4.085, c = 6.914 Å), and is 11.3 Å thick, with its lowest 70% of atoms held and Al and Cu outermost. That cell is monoclinic, with β = 124.9°. In rev-vdW-DF2 it had the lowest surface energy of 43 endings of 6 low-index faces that aren't polar, each in its smallest cell, at chemical potentials midway between those of the film's equilibria with its two neighbouring solids. In rev-vdW-DF2's tests of this slab with Cl, CO and an adatom, a finer k-mesh than the energies' moved an energy of adsorption by up to 0.02 eV (1.6%), a wider cell (where the site was the same) by 0.01 eV (1.1%), and more held layers by 0.05 eV (3.6%), where the percentages are of those energies' mean size. The film is taken to be this form of the crystal, though it may grow in another, or be amorphous.", "method": "Plane-wave PAW DFT in our DFT code. rev-vdW-DF2 made the structures and vibrations, from starts that learned potentials proposed, and r²SCAN+rVV10, optB88-vdW and RPBE are single points on those structures. optB88-vdW is close kin to rev-vdW-DF2, so their agreement shows little, and RPBE has no dispersion, so it binds large fragments too weakly. A star marks what is adsorbed. Each fragment is alone in its cell on a clean face, where a film that grows is crowded and rough. Energies are electronic, with no zero-point energy unless they say so. The slab is Al72Cu66, with its lowest 96 atoms held, in a cell of 1.48 nm² by 30 Å, with a dipole correction. Its k-mesh is 2×2 shifted for structures and 3×3 shifted for energies, which are extrapolated from a Gaussian smearing of 0.2 eV. Each energy had a search for lower electronic states. rev-vdW-DF2's also tested for a magnet, and the other methods have spin only where it found one. Wavenumbers are with the slab held still, so by the reduced mass the stretch of a bond to one of its atoms is too low, by up to about half where that atom is much the lighter. Reactants and products are each at their lowest found, and apart, from runs that aren't among those timed here. Free molecules and solids were relaxed in rev-vdW-DF2 too, in cells and meshes of their own, and each method has one cutoff for them and the slab. Atoms count as bonded within 1.22 times the sum of their covalent radii plus 0.1 Å, and hollows of different stacking aren't told apart.", "search": "The learned potential PET-MAD began 32 scans, and refined the lowest, which it also tried at 24 other places. Another learned potential climbed from 32 copies of the lowest tops. DFT tried 4 of the lowest paths, and a lower one may exist. Moves between sites and conformers are taken to be faster than the step. One calculator jumped between all these structures, which is the likely cause of any warning on its trajectory's energy.", "known_errors": ["Against 15 barriers of small molecules on Ru, Rh, Ir and NiAl, derived from measurements (three are those of functionals that match molecular beams, one of them RPBE), the mean absolute error was 0.41 eV (46% of the mean size) in rev-vdW-DF2, 0.50 (55%) in r²SCAN+rVV10, 0.35 (39%) in optB88-vdW and 0.16 (18%) in RPBE. On average rev-vdW-DF2 put the 7 from the gas 0.56 eV (77%) too low, the 5 splittings on the surface 0.29 eV (31%) too low and the 3 recombinations 0.28 eV (22%) too high. In rev-vdW-DF2, 29 differences between them of over 0.2 eV (0.87 on average) were 58% off, and 86% had the right sign. So rev-vdW-DF2 missed our pass mark (0.2 eV and 25%, with differences under 50% off and 85% right in sign). RPBE met it. Trends between faces are barely tested. No measured case had a halogen, a precursor or a large ligand, or was on Mo or a silicide.", "In all 26 whole reactions that were checked against tabulated enthalpies (of metal halides, carbonyls and RuO₄), all four methods put the way from the gaseous precursor to the film too far uphill, by a mean 1.6 to 1.9 eV a molecule (47% to 57% of the mean size). Their spread doesn't show this error, and how it's shared among the steps is unknown.", "A random 162 steps were searched again on PET-MAD alone, about three times as hard and from another seed. In rev-vdW-DF2 its top was over 0.1 eV lower (about 14% of a typical barrier) in 24, and that much higher in 11. Only 10 of the lower ones were converged saddles that lead to the products, and those were at most 0.5 eV lower.", "As a test of the program alone, VASP made r²SCAN+rVV10 single points on the same structures for 1099 steps of smaller fragments without spin. Its barriers differed from our DFT code's by a mean 0.004 eV (0.6% of their mean size), and by at most 0.03."], "outcome": "The top is a saddle that was converged on DFT's forces, with a negative curvature along its mode. DFT relaxations from its two sides gave the structures before and after it. Those could stop at 0.05 eV/Å, so either may be a shelf and no true minimum.", "top_above_the_reactants_eV": {"rev-vdW-DF2": 1.52, "r²SCAN+rVV10": 1.75, "optB88-vdW": 1.56, "RPBE": 1.39, "range": "0.36 eV, 23% of their mean size (0.23 eV without RPBE)"}, "top_above_the_free_molecule_eV": {"rev-vdW-DF2": -0.86, "r²SCAN+rVV10": -0.73, "optB88-vdW": -1.04, "RPBE": 0.9, "range": "1.94 eV, 220% of their mean size (0.31 eV without RPBE)", "signs": "differ, but only by RPBE's"}, "reaction_energy_eV": {"rev-vdW-DF2": 0.91, "r²SCAN+rVV10": 0.96, "optB88-vdW": 0.99, "RPBE": 0.41, "range": "0.58 eV, 71% of their mean size (0.08 eV without RPBE)", "signs": "agree"}, "rates": {"about": "By transition-state theory, at kT/h over the highest in free energy of the top and the two sides, with no tunnelling, diffusion or count of equivalent paths. Where two fragments meet, a constant is per site, and is to be multiplied by both coverages. The adsorbate's atoms vibrate harmonically on a rigid slab, with imaginary modes and those under 50 cm⁻¹ raised to that, which understates the entropy of what is loosely bound.", "°C": [200, 300, 400], "forward": {"rev-vdW-DF2_zero_point_change_to_the_top_eV": -0.04, "rev-vdW-DF2_prefactor_over_the_top_at_300_°C_per_s": "1.6e+13", "log10_rate_constant_per_s": {"rev-vdW-DF2": [-2.6, 0.2, 2.2], "r²SCAN+rVV10": [-5.0, -1.8, 0.5], "optB88-vdW": [-3.0, -0.2, 1.9], "RPBE": [-1.2, 1.4, 3.2], "range": [3.8, 3.2, 2.7], "range_without_RPBE": [2.4, 2.0, 1.7]}}, "backward": {"rev-vdW-DF2_zero_point_change_to_the_top_eV": -0.03, "rev-vdW-DF2_prefactor_over_the_top_at_300_°C_per_s": "1.6e+11", "log10_rate_constant_per_s": {"rev-vdW-DF2": [5.1, 6.1, 6.9], "r²SCAN+rVV10": [3.1, 4.5, 5.5], "optB88-vdW": [5.4, 6.4, 7.1], "RPBE": [1.1, 2.9, 4.1], "range": [4.3, 3.5, 3.0], "range_without_RPBE": [2.3, 1.9, 1.6]}}, "from_the_gas": {"about": "Of an ideal gas that is trapped at every collision, and then either leaves or takes this step, on 15 sites a nm².", "collisions_per_site_and_s_at_10_Pa": [5800.0, 5200.0, 4800.0], "log10_chance_per_collision": {"rev-vdW-DF2": [0.0, 0.0, -0.2], "r²SCAN+rVV10": [0.0, -0.2, -0.7], "optB88-vdW": [0.0, 0.0, 0.0], "RPBE": [-15.8, -14.1, -12.8], "range": [15.8, 14.1, 12.8], "range_without_RPBE": [0.0, 0.2, 0.7]}}}, "in_rev-vdW-DF2": {"apart": {"Al(acac)Cl2*": "Al to 1 Al and 1 Cu; O to 1 Al (×2); C to 1 Al; Cl to 1 Al", "AlCl2*": "Al to 3 Al and 2 Cu; Cl to 1 Al (×2)", "acac*": "O to 1 Al (×2)"}, "along_the_path": {"before": {"eV_against_the_top_on_the_structures_mesh": -1.5, "parting_Al1–O15_Å": 1.89, "bonded": "Al to 1 Al and 1 Cu; O to 1 Al (×2); C to 1 Al; Cl to 1 Al"}, "top": {"eV_against_the_top_on_the_structures_mesh": 0.0, "parting_Al1–O15_Å": 2.85, "bonded": "Al to 2 Al and 1 Cu; O to 1 Al; C to 1 Al; O to 2 Al; Cl to 1 Al"}, "after": {"eV_against_the_top_on_the_structures_mesh": 0.0, "parting_Al1–O15_Å": 2.98, "bonded": "Al to 2 Al and 1 Cu; O to 1 Al; C to 1 Al; O to 2 Al; Cl to 1 Al"}}, "at_the_top": {"bonds_to_the_slab_Å": {"Al1–Cu(s)": [2.31], "Al1–Al(s)": [3.05, 3.1], "O7–Al(s)": [1.81], "C10–Al(s)": [2.13], "O15–Al(s)": [1.86, 2.08], "Cl17–Al(s)": [2.44]}, "own_bonds_Å": {"C2–C6": 1.5, "C6–O7": 1.34, "C6–C8": 1.38, "C8–C10": 1.5, "C10–C11": 1.52, "C10–O15": 1.48, "Al1–Cl16": 2.12, "Al1–Cl17": 2.28}, "bader_charge_e": -2.11, "bader_charges_e": {"Al1": 1.81, "C2": 0.03, "C6": 0.59, "O7": -1.32, "C8": -0.13, "C10": -0.11, "C11": 0.03, "O15": -1.39, "Cl16": -0.81, "Cl17": -0.87}, "work_function_eV": {"clean": 4.1, "with_it": 4.33}, "d_band_centre_of_the_bonded_atoms_when_clean_eV": -3.42, "largest_move_of_a_slab_atom_Å": 0.71, "wavenumbers_cm-1": "20 48 61 68 90 102 106 136 140 161 168 189 191 214 239 271 311 331 350 401 465 495 502 522 599 678 737 799 881 932 993 999 1004 1051 1142 1181 1316 1348 1351 1405 1417 1422 1431 1507 2906 2908 2969 2973 2994 3038 3055", "structure_Å": "Al1 0.00 0.00 2.19; C2 5.36 2.34 3.35; H3 6.20 1.96 2.73; H4 5.60 3.34 3.73; H5 5.26 1.64 4.19; C6 4.09 2.32 2.55; O7 3.79 1.12 2.05; C8 3.34 3.46 2.34; H9 3.72 4.37 2.82; C10 1.93 3.58 1.85; C11 0.96 4.03 2.93; H12 -0.06 4.14 2.53; H13 0.93 3.31 3.77; H14 1.27 5.02 3.33; O15 1.48 2.27 1.33; Cl16 -0.60 0.67 4.12; Cl17 1.79 -1.39 2.47; Al(s) 1.39 -1.71 0.08; Al(s) 0.16 2.20 0.01; Cu(s) -0.68 -0.20 -0.01; Al(s) 3.08 1.31 0.39; Al(s) 2.16 4.92 0.21"}}, "notes": ["Whatever has over nine atoms other than H is in a wider cell than the rest. Each energy is taken against its own cell's clean slab.", "No barrier was sought between the gas and its adsorbed state."], "doubts": ["Some of these results are doubtful; see the notes after them."], "notes_on_the_results": {"doubts": ["On a rigid slab the saddle has no imaginary mode, so its lowest one is left out of the rates."]}, "run_times": ["a search for a fragment's poses with the learned potential PET-MAD (155 atoms): 1,625 s on 16 vCPUs (AMD EPYC).", "a search for a step's saddles with the learned potential PET-MAD (155 atoms): 2,869 s on 16 vCPUs (Intel Xeon).", "rev-vdW-DF2 search for a saddle and its ends in our DFT code, with the learned potential PET-MAD choosing the steps, 2 runs (155 atoms): 1,328 to 5,366 s each on 16 vCPUs (AMD EPYC).", "rev-vdW-DF2 relaxation of a slab in our DFT code (138 atoms): 83 s on 16 vCPUs (AMD EPYC).", "rev-vdW-DF2 single point on a slab in our DFT code, with a search for lower electronic states, 3 runs (138 to 155 atoms): 58 to 1,076 s each on 16 vCPUs (AMD EPYC, Intel Xeon).", "r²SCAN+rVV10 single point on a slab in our DFT code, with a search for lower electronic states, 2 runs (138 to 155 atoms): 311 to 764 s each on 16 vCPUs (AMD EPYC, Intel Xeon).", "optB88-vdW single point on a slab in our DFT code, with a search for lower electronic states, 2 runs (138 to 155 atoms): 179 to 238 s each on 16 vCPUs (Intel Xeon).", "RPBE single point on a slab in our DFT code, with a search for lower electronic states, 2 runs (138 to 155 atoms): 120 to 166 s each on 16 vCPUs (AMD EPYC, Intel Xeon).", "searches for saddles and their ends with a learned potential, and not DFT (155 atoms): 35 s on one shared H100.", "rev-vdW-DF2 force constants of an adsorbate by finite differences in our DFT code, 3 runs (155 atoms): 1,124 to 3,406 s each on 16 vCPUs (AMD EPYC, Intel Xeon)."]}